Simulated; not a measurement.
{"formula": "Ag2F5", "space_group": "C2/m", "property": "altermagnetism and spin splitting", "method": {"name": "r²SCAN", "program": "dft", "known_error": "Its classing of a given order agreed with a second analysis for all 137 antiferromagnets in our tests, so it is as sure as the calculated order and structure."}, "notes": ["These values belong to the calculated collinear order, which may well not be the real one, and another order would have others.", "The remaining notes are on the crystal's structure and ground state.", "r²SCAN can choose the wrong magnetic order, or give one to a crystal that really has none."], "caution": "The crystal's structure or ground state is in some doubt; see the notes after the results.", "structure": {"cell": {"a": 7.89, "b": 12.717, "c": 4.899, "beta": 125.93}, "sites": [["Ag", "2a", 0, 0, 0], ["Ag", "2b", 0, 0.5, 0], ["Ag", "4f", 0.25, 0.25, 0.5], ["F", "4g", 0, 0.1532, 0], ["F", "4h", 0, 0.2863, 0.5], ["F", "4i", 0.2985, 0, 0.2865], ["F", "8j", 0.2166, 0.39, 0.2305]], "relaxed_in": "r²SCAN", "starting_structure": "a calculated one from the Alexandria database"}, "values": {"is_altermagnet": false, "largest_spin_moment_within_a_sphere_μB": 0.38, "best_other_order_less_best_altermagnet_meV_per_magnetic_atom": -1.5}, "ground_state": {"method": "r²SCAN", "program": "dft", "energy_above_hull_meV_per_atom": 0, "magnetic_order": "antiferromagnetic"}, "notes_on_the_results": {"notes": ["In the calculated order, spins are opposed in all of the Ag3–Ag3 pairs at 3.94 Å and in none at 4.11 Å. An element's sites are numbered as they come in the structure. The real crystal's pattern can be another.", "It isn't an altermagnet, since a translation takes one spin's atoms to the other's, which makes the two spins' bands the same at every k-point. Of the orders that were searched, the best altermagnet lies 1.5 meV per magnetic atom higher.", "The remaining notes are on the crystal's structure and ground state.", "The crystal's relaxation began in space group P-1 with 14 atoms in the primitive cell, and ended within 0.03 Å of the higher symmetry of space group C2/m.", "Without a U, the gap in r²SCAN of a compound with moments on an open d shell can be several times too narrow."]}}